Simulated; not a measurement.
{"formula": "ZnAlAsS", "space_group": "R3m", "property": "point defect", "of": {"defect": "S on As's site"}, "method": {"name": "r²SCAN supercell at one k-point, searched from several starting structures in PBEsol, corrected for its size, and set against HSE06's band edges", "program": "VASP 6.6.1, with our DFT code for the band edges and the permittivity, and pydefect 0.10.1 for the correction", "known_error": "This sort of defect wasn't checked systematically, but donors' levels deeper than 0.1 eV were 0.4 eV from measured ones on average, and anion vacancies' 0.6 eV; formation energies were 0.5 eV off for Schottky and Frenkel pairs, nearly all in halides, and a like calculation of neutral oxygen vacancies was 0.8 eV off."}, "notes": ["Charges from +1 to −1 were calculated, in a supercell of 48 atoms whose images lie 10.4 Å apart. There, at one mean-value k-point, away from Γ, VASP relaxed eleven defect structures with PBEsol, and then, with r²SCAN, the best at each charge that the defect held. A relaxation stops, often at its first step in the second functional, once it is predicted to gain under 4 meV more in the first or 8 meV in the second, and that gain is counted. One that runs out of steps may have up to 50 meV left. The size correction (after Kumagai and Oba) uses a static permittivity of 9.5 to 9.9 by axis.", "Only the nearest neighbours are listed, so longer bonds may be left out.", "The remaining notes are on the crystal's structure and ground state.", "The gap in r²SCAN is typically 20 to 30% too narrow, by our tests."], "values": {"host_band_gap_eV": 2.27, "stable_charges": [1, 0], "transition_levels": [{"charges": "+1/0", "above_valence_band_eV": 2.24, "below_conduction_band_eV": 0.03, "kind": "shallow donor"}], "formation_energy_with_fermi_level_at_valence_band_top_eV": {"+1": -0.8, "0": 1.44, "-1": 3.79}, "formation_energy_with_fermi_level_in_mid_gap_eV": 0.33, "growth_for_these_energies": {"favours_the_defect": "most", "chemical_potentials_from_elements_at_0_K_eV": {"S": -1.96, "As": -0.97}, "in_equilibrium_with": ["elemental Zn", "solid AlAs from the Materials Project", "solid ZnS from the Materials Project", "solid ZnAl₂S₄ from the Materials Project"]}, "opposite_growth": {"chemical_potentials_from_elements_at_0_K_eV": {"S": -1.75, "As": -0.23}, "in_equilibrium_with": ["solid ZnS from the Materials Project", "solid Zn₃As₂ from the Materials Project", "solid ZnAs₂ from the Materials Project"], "adds_to_formation_energy_eV": 0.52}}, "structure": {"cell": {"a": 3.932, "c": 19.068}, "sites": [["Zn", "3a", 0, 0, 0], ["Al", "3a", 0, 0, 0.4972], ["As", "3a", 0, 0, 0.8733], ["S", "3a", 0, 0, 0.3762]], "relaxed_in": "r²SCAN", "starting_structure": "a calculated one from the Alexandria database"}, "ground_state": {"method": "r²SCAN", "program": "our DFT code", "energy_above_hull_meV_per_atom": 3, "magnetic_order": "none"}, "notes_on_the_results": {"notes": ["Aligned by the mean electrostatic potential, HSE06's valence-band top lies 0.27 eV below r²SCAN's, and its conduction-band bottom 0.19 eV above r²SCAN's, whose gap is 1.81 eV with the supercell's settings. Unless it is said below, a deep level stays put while those edges move, so its depth changes by that edge's shift.", "The level (+1/0) is shallow: no deeper state of its electron was found by a search that began in PBEsol, and a hydrogen-like model with a calculated band mass of 0.21 free-electron masses binds it by roughly 0.03 eV. No negative state was found to be stable in the gap (though the crossing (+1/−1) lies only 0.03 eV inside the conduction band).", "At a charge of +1, it has 3 Al at 2.39 Å and 1 Zn at 2.52 Å, where As had 3 Al at 2.41 Å and 1 Zn at 2.42 Å.", "At a charge of −1 it or the atoms near it can rearrange, but the best such structure that was found misses being stable by 0.09 eV where it comes nearest: it has 3 Al at 2.33 Å, where As had 3 Al at 2.41 Å and 1 Zn at 2.42 Å (of which 1 Zn is now 3.94 Å away), and one Zn atom has moved 1.4 Å away from the defect's site.", "These energies put the crystal 3 meV per atom above its competing phases of other formulas, which is within the functional's error, so it is taken as level with them, which narrows the chemical potentials' range or fixes them.", "With the Fermi level less than 0.80 eV above the valence-band top its energy is below zero, so it would form until it had pushed the Fermi level back."]}, "run_times": {"this_property": ["Our DFT code, r²SCAN single point (4 atoms, 108 k-points): 5 s on 4 vCPUs (AMD EPYC).", "Our DFT code, HSE06 single point (4 atoms, 108 k-points): 8 s on 16 vCPUs (AMD EPYC).", "Our DFT code, r²SCAN single point with band energies (4 atoms, 256 k-points, bands at 4 k-points): 6 s on 4 vCPUs (AMD EPYC).", "Our DFT code, r²SCAN DFPT Γ-point phonons, permittivity and Born charges with their ground state (4 atoms, 196 k-points, further k-points of its own for the field's response): 27 s on 4 vCPUs (AMD EPYC).", "pydefect, finite-size charge corrections, 13 runs: 2 to 4 s each on 4 vCPUs, summing to 28 s.", "Its runs, timed or not, include those on the perfect crystal, and any on an element, but not those behind its hull of competing phases."]}}